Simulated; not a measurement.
{"series": "A molecule breaks one of a surface atom's bonds (the proton's relay: none; the surface: α-cristobalite SiO₂(101) with 4.9 NH₂ per nm²; the site: 1; the bond: to *O (a back bond); the atom's end groups: (NH₂); the atom's bonds to the solid: 3)", "what_changes": "the etchant", "about": "These values are gathered from the members' own records, and the series may have further members that aren't given here. A pair of members is compared in the methods that have both. The methods disagree on it if two put it in opposite orders, each by more than any stated margin, and it's otherwise too close to tell if one is within that margin. Signs are counted likewise. A percentage is null where the mean size is within the margin. Agreement between methods doesn't show that they're right.", "quantities": [{"quantity": "the barrier from the lowest earlier minimum on the surface to the saddle, in eV", "methods_and_checks": [{"for": ["HCl"], "about": "Plane-wave PAW DFT on slabs in VASP 6.6.1, with no zero-point terms. A learned potential proposed the structures, r²SCAN+rVV10 converged them, and any other method is a single point on those. Where 17 saddles from the same search were set against experiments, mostly for small molecules on silicon and metals, r²SCAN+rVV10's energy from the gas was off by 0.38 eV on average (70% of their mean size), and too low in 16. Against seven measured activation energies of eliminations from silanes, halodisilanes and germanes in the gas, r²SCAN+rVV10 with zero-point terms was off by 0.18 eV on average (8%), and missed our mark on the changes between like reactions (0.28 eV off, or about 100% of their mean size). On those molecules ωB97M-V (7%) and CCSD(T) (5%) met our marks. The highest step of one atom's removal didn't predict the measured activation energies of eight whole etches of Si and SiO₂, and missed our mark. Three of those, all by halogens or their atoms, had a stage for which no path to a stable product was found, and the other five were off by 0.8 eV on average (about 80%). These checks, and any counts of repeated searches, are from calculations in our DFT code, another code. The quickest 26 of 28 steps that were searched afresh in both codes had the same sort of outcome, though in one a search found only a part of the path. Their r²SCAN+rVV10 barriers and other energies differed by a mean 0.018 eV (under 2%), and by at most 0.05 eV but for two reaction energies (0.13 and 0.28 eV), whose searches probably found different products. The other 2 weren't compared. RPBE has no dispersion term, so can put a state that dispersion binds, as it does a large adsorbed molecule, far too high. The methods' agreement is therefore also counted without it."}, {"for": ["HF", "H₂O"], "about": "Plane-wave PAW DFT on slabs in VASP 6.6.1, with no zero-point terms. A learned potential proposed the structures, r²SCAN+rVV10 converged them, and any other method is a single point on those. Where 17 saddles from the same search were set against experiments, mostly for small molecules on silicon and metals, r²SCAN+rVV10's energy from the gas was off by 0.38 eV on average (70% of their mean size), and too low in 16. Against seven measured activation energies of eliminations from silanes, halodisilanes and germanes in the gas, r²SCAN+rVV10 with zero-point terms was off by 0.18 eV on average (8%), and missed our mark on the changes between like reactions (0.28 eV off, or about 100% of their mean size). On those molecules ωB97M-V (7%) and CCSD(T) (5%) met our marks. The highest step of one atom's removal didn't predict the measured activation energies of eight whole etches of Si and SiO₂, and missed our mark. Three of those, all by halogens or their atoms, had a stage for which no path to a stable product was found, and the other five were off by 0.8 eV on average (about 80%). These checks, and any counts of repeated searches, are from calculations in our DFT code, another code. The quickest 26 of 28 steps that were searched afresh in both codes had the same sort of outcome, though in one a search found only a part of the path. Their r²SCAN+rVV10 barriers and other energies differed by a mean 0.018 eV (under 2%), and by at most 0.05 eV but for two reaction energies (0.13 and 0.28 eV), whose searches probably found different products. The other 2 weren't compared. RPBE has no dispersion term, so can put a state that dispersion binds, as it does a large adsorbed molecule, far too high. The methods' agreement is therefore also counted without it. A value “on a cluster” is a hybrid's on the slab, corrected to the named method on a cluster that is cut from it, and so isn't independent of that hybrid's."}], "members": [{"member": "HCl", "note": "Its own record lists a doubt. Its path starts with one bond already parted, for which no saddle was located. In its adsorbed state a proton is shared or has passed to a base. The acid gives its proton to the NH₂ on the reacting atom itself as it adsorbs, and that group delivers it at the saddle.", "r²SCAN+rVV10": 1.52, "HSE06-D3(BJ)": 1.57, "rev-vdW-DF2": 1.4, "RPBE": 1.59}, {"member": "HF", "note": "Only a later part of the step has a saddle."}, {"member": "H₂O", "note": "Its own record lists a doubt.", "r²SCAN+rVV10": 1.67, "CCSD(T) on a cluster": 1.88, "HSE06-D3(BJ)": 1.75, "rev-vdW-DF2": 1.57, "RPBE": 1.75, "ωB97M-V on a cluster": 1.79}], "agreement": {"margin": 0.03, "all methods but RPBE and CCSD(T) on a cluster and ωB97M-V on a cluster": {"on_each_member's_sign": {"agree": 2, "disagree": 0}, "on_each_pair's_order": {"agree": 1, "disagree": 0}}, "all methods": {"on_each_member's_sign": {"agree": 2, "disagree": 0}, "on_each_pair's_order": {"agree": 1, "disagree": 0}}, "HSE06-D3(BJ) against r²SCAN+rVV10": {"on_each_member's_sign": {"agree": 2, "disagree": 0}, "on_each_pair's_order": {"agree": 1, "disagree": 0}, "mean_difference": 0.065, "mean_absolute_difference_as_percent_of_the_mean_size": 4.1, "mean_absolute_difference_in_changes_between_members_as_percent_of_their_mean_size": 20.0}, "rev-vdW-DF2 against r²SCAN+rVV10": {"on_each_member's_sign": {"agree": 2, "disagree": 0}, "on_each_pair's_order": {"agree": 1, "disagree": 0}, "mean_difference": -0.11, "mean_absolute_difference_as_percent_of_the_mean_size": 6.9, "mean_absolute_difference_in_changes_between_members_as_percent_of_their_mean_size": 13.3}, "RPBE against r²SCAN+rVV10": {"on_each_member's_sign": {"agree": 2, "disagree": 0}, "on_each_pair's_order": {"agree": 1, "disagree": 0}, "mean_difference": 0.075, "mean_absolute_difference_as_percent_of_the_mean_size": 4.7, "mean_absolute_difference_in_changes_between_members_as_percent_of_their_mean_size": 6.7}}}, {"quantity": "the largest rise on the whole way from the reactants to the products, any desorption included, in eV", "methods_and_checks": [{"for": ["HCl"], "about": "Plane-wave PAW DFT on slabs in VASP 6.6.1, with no zero-point terms. A learned potential proposed the structures, r²SCAN+rVV10 converged them, and any other method is a single point on those. Where 17 saddles from the same search were set against experiments, mostly for small molecules on silicon and metals, r²SCAN+rVV10's energy from the gas was off by 0.38 eV on average (70% of their mean size), and too low in 16. Against seven measured activation energies of eliminations from silanes, halodisilanes and germanes in the gas, r²SCAN+rVV10 with zero-point terms was off by 0.18 eV on average (8%), and missed our mark on the changes between like reactions (0.28 eV off, or about 100% of their mean size). On those molecules ωB97M-V (7%) and CCSD(T) (5%) met our marks. The highest step of one atom's removal didn't predict the measured activation energies of eight whole etches of Si and SiO₂, and missed our mark. Three of those, all by halogens or their atoms, had a stage for which no path to a stable product was found, and the other five were off by 0.8 eV on average (about 80%). These checks, and any counts of repeated searches, are from calculations in our DFT code, another code. The quickest 26 of 28 steps that were searched afresh in both codes had the same sort of outcome, though in one a search found only a part of the path. Their r²SCAN+rVV10 barriers and other energies differed by a mean 0.018 eV (under 2%), and by at most 0.05 eV but for two reaction energies (0.13 and 0.28 eV), whose searches probably found different products. The other 2 weren't compared. RPBE has no dispersion term, so can put a state that dispersion binds, as it does a large adsorbed molecule, far too high. The methods' agreement is therefore also counted without it."}, {"for": ["HF", "H₂O"], "about": "Plane-wave PAW DFT on slabs in VASP 6.6.1, with no zero-point terms. A learned potential proposed the structures, r²SCAN+rVV10 converged them, and any other method is a single point on those. Where 17 saddles from the same search were set against experiments, mostly for small molecules on silicon and metals, r²SCAN+rVV10's energy from the gas was off by 0.38 eV on average (70% of their mean size), and too low in 16. Against seven measured activation energies of eliminations from silanes, halodisilanes and germanes in the gas, r²SCAN+rVV10 with zero-point terms was off by 0.18 eV on average (8%), and missed our mark on the changes between like reactions (0.28 eV off, or about 100% of their mean size). On those molecules ωB97M-V (7%) and CCSD(T) (5%) met our marks. The highest step of one atom's removal didn't predict the measured activation energies of eight whole etches of Si and SiO₂, and missed our mark. Three of those, all by halogens or their atoms, had a stage for which no path to a stable product was found, and the other five were off by 0.8 eV on average (about 80%). These checks, and any counts of repeated searches, are from calculations in our DFT code, another code. The quickest 26 of 28 steps that were searched afresh in both codes had the same sort of outcome, though in one a search found only a part of the path. Their r²SCAN+rVV10 barriers and other energies differed by a mean 0.018 eV (under 2%), and by at most 0.05 eV but for two reaction energies (0.13 and 0.28 eV), whose searches probably found different products. The other 2 weren't compared. RPBE has no dispersion term, so can put a state that dispersion binds, as it does a large adsorbed molecule, far too high. The methods' agreement is therefore also counted without it. A value “on a cluster” is a hybrid's on the slab, corrected to the named method on a cluster that is cut from it, and so isn't independent of that hybrid's."}], "members": [{"member": "HCl", "note": "Its own record lists a doubt. Its path starts with one bond already parted, for which no saddle was located. In its adsorbed state a proton is shared or has passed to a base. The acid gives its proton to the NH₂ on the reacting atom itself as it adsorbs, and that group delivers it at the saddle.", "r²SCAN+rVV10": 1.52, "HSE06-D3(BJ)": 1.57, "rev-vdW-DF2": 1.4, "RPBE": 1.59}, {"member": "HF", "note": "Only a later part of the step has a saddle."}, {"member": "H₂O", "note": "Its own record lists a doubt.", "r²SCAN+rVV10": 1.67, "CCSD(T) on a cluster": 1.88, "HSE06-D3(BJ)": 1.75, "rev-vdW-DF2": 1.57, "RPBE": 1.75, "ωB97M-V on a cluster": 1.79}], "agreement": {"margin": 0.03, "all methods but RPBE and CCSD(T) on a cluster and ωB97M-V on a cluster": {"on_each_member's_sign": {"agree": 2, "disagree": 0}, "on_each_pair's_order": {"agree": 1, "disagree": 0}}, "all methods": {"on_each_member's_sign": {"agree": 2, "disagree": 0}, "on_each_pair's_order": {"agree": 1, "disagree": 0}}, "HSE06-D3(BJ) against r²SCAN+rVV10": {"on_each_member's_sign": {"agree": 2, "disagree": 0}, "on_each_pair's_order": {"agree": 1, "disagree": 0}, "mean_difference": 0.065, "mean_absolute_difference_as_percent_of_the_mean_size": 4.1, "mean_absolute_difference_in_changes_between_members_as_percent_of_their_mean_size": 20.0}, "rev-vdW-DF2 against r²SCAN+rVV10": {"on_each_member's_sign": {"agree": 2, "disagree": 0}, "on_each_pair's_order": {"agree": 1, "disagree": 0}, "mean_difference": -0.11, "mean_absolute_difference_as_percent_of_the_mean_size": 6.9, "mean_absolute_difference_in_changes_between_members_as_percent_of_their_mean_size": 13.3}, "RPBE against r²SCAN+rVV10": {"on_each_member's_sign": {"agree": 2, "disagree": 0}, "on_each_pair's_order": {"agree": 1, "disagree": 0}, "mean_difference": 0.075, "mean_absolute_difference_as_percent_of_the_mean_size": 4.7, "mean_absolute_difference_in_changes_between_members_as_percent_of_their_mean_size": 6.7}}}, {"quantity": "the saddle's energy from the gas, in eV", "methods_and_checks": [{"for": ["HCl"], "about": "Plane-wave PAW DFT on slabs in VASP 6.6.1, with no zero-point terms. A learned potential proposed the structures, r²SCAN+rVV10 converged them, and any other method is a single point on those. Where 17 saddles from the same search were set against experiments, mostly for small molecules on silicon and metals, r²SCAN+rVV10's energy from the gas was off by 0.38 eV on average (70% of their mean size), and too low in 16. Against seven measured activation energies of eliminations from silanes, halodisilanes and germanes in the gas, r²SCAN+rVV10 with zero-point terms was off by 0.18 eV on average (8%), and missed our mark on the changes between like reactions (0.28 eV off, or about 100% of their mean size). On those molecules ωB97M-V (7%) and CCSD(T) (5%) met our marks. The highest step of one atom's removal didn't predict the measured activation energies of eight whole etches of Si and SiO₂, and missed our mark. Three of those, all by halogens or their atoms, had a stage for which no path to a stable product was found, and the other five were off by 0.8 eV on average (about 80%). These checks, and any counts of repeated searches, are from calculations in our DFT code, another code. The quickest 26 of 28 steps that were searched afresh in both codes had the same sort of outcome, though in one a search found only a part of the path. Their r²SCAN+rVV10 barriers and other energies differed by a mean 0.018 eV (under 2%), and by at most 0.05 eV but for two reaction energies (0.13 and 0.28 eV), whose searches probably found different products. The other 2 weren't compared. RPBE has no dispersion term, so can put a state that dispersion binds, as it does a large adsorbed molecule, far too high. The methods' agreement is therefore also counted without it."}, {"for": ["HF", "H₂O"], "about": "Plane-wave PAW DFT on slabs in VASP 6.6.1, with no zero-point terms. A learned potential proposed the structures, r²SCAN+rVV10 converged them, and any other method is a single point on those. Where 17 saddles from the same search were set against experiments, mostly for small molecules on silicon and metals, r²SCAN+rVV10's energy from the gas was off by 0.38 eV on average (70% of their mean size), and too low in 16. Against seven measured activation energies of eliminations from silanes, halodisilanes and germanes in the gas, r²SCAN+rVV10 with zero-point terms was off by 0.18 eV on average (8%), and missed our mark on the changes between like reactions (0.28 eV off, or about 100% of their mean size). On those molecules ωB97M-V (7%) and CCSD(T) (5%) met our marks. The highest step of one atom's removal didn't predict the measured activation energies of eight whole etches of Si and SiO₂, and missed our mark. Three of those, all by halogens or their atoms, had a stage for which no path to a stable product was found, and the other five were off by 0.8 eV on average (about 80%). These checks, and any counts of repeated searches, are from calculations in our DFT code, another code. The quickest 26 of 28 steps that were searched afresh in both codes had the same sort of outcome, though in one a search found only a part of the path. Their r²SCAN+rVV10 barriers and other energies differed by a mean 0.018 eV (under 2%), and by at most 0.05 eV but for two reaction energies (0.13 and 0.28 eV), whose searches probably found different products. The other 2 weren't compared. RPBE has no dispersion term, so can put a state that dispersion binds, as it does a large adsorbed molecule, far too high. The methods' agreement is therefore also counted without it. A value “on a cluster” is a hybrid's on the slab, corrected to the named method on a cluster that is cut from it, and so isn't independent of that hybrid's."}], "members": [{"member": "HCl", "note": "Its own record lists a doubt. Its path starts with one bond already parted, for which no saddle was located. In its adsorbed state a proton is shared or has passed to a base. The acid gives its proton to the NH₂ on the reacting atom itself as it adsorbs, and that group delivers it at the saddle.", "r²SCAN+rVV10": 0.75, "HSE06-D3(BJ)": 0.8, "rev-vdW-DF2": 0.7, "RPBE": 1.23}, {"member": "HF", "note": "Only a later part of the step has a saddle."}, {"member": "H₂O", "note": "Its own record lists a doubt.", "r²SCAN+rVV10": 1.12, "CCSD(T) on a cluster": 1.42, "HSE06-D3(BJ)": 1.27, "rev-vdW-DF2": 1.09, "RPBE": 1.65, "ωB97M-V on a cluster": 1.31}], "agreement": {"margin": 0.03, "all methods but RPBE and CCSD(T) on a cluster and ωB97M-V on a cluster": {"on_each_member's_sign": {"agree": 2, "disagree": 0}, "on_each_pair's_order": {"agree": 1, "disagree": 0}}, "all methods": {"on_each_member's_sign": {"agree": 2, "disagree": 0}, "on_each_pair's_order": {"agree": 1, "disagree": 0}}, "HSE06-D3(BJ) against r²SCAN+rVV10": {"on_each_member's_sign": {"agree": 2, "disagree": 0}, "on_each_pair's_order": {"agree": 1, "disagree": 0}, "mean_difference": 0.1, "mean_absolute_difference_as_percent_of_the_mean_size": 10.7, "mean_absolute_difference_in_changes_between_members_as_percent_of_their_mean_size": 27.0}, "rev-vdW-DF2 against r²SCAN+rVV10": {"on_each_member's_sign": {"agree": 2, "disagree": 0}, "on_each_pair's_order": {"agree": 1, "disagree": 0}, "mean_difference": -0.04, "mean_absolute_difference_as_percent_of_the_mean_size": 4.3, "mean_absolute_difference_in_changes_between_members_as_percent_of_their_mean_size": 5.4}, "RPBE against r²SCAN+rVV10": {"on_each_member's_sign": {"agree": 2, "disagree": 0}, "on_each_pair's_order": {"agree": 1, "disagree": 0}, "mean_difference": 0.505, "mean_absolute_difference_as_percent_of_the_mean_size": 54.0, "mean_absolute_difference_in_changes_between_members_as_percent_of_their_mean_size": 13.5}}}, {"quantity": "the adsorption energy, in eV", "methods_and_checks": [{"for": ["HCl"], "about": "Plane-wave PAW DFT on slabs in VASP 6.6.1, with no zero-point terms. A learned potential proposed the structures, r²SCAN+rVV10 converged them, and any other method is a single point on those. Where 17 saddles from the same search were set against experiments, mostly for small molecules on silicon and metals, r²SCAN+rVV10's energy from the gas was off by 0.38 eV on average (70% of their mean size), and too low in 16. Against seven measured activation energies of eliminations from silanes, halodisilanes and germanes in the gas, r²SCAN+rVV10 with zero-point terms was off by 0.18 eV on average (8%), and missed our mark on the changes between like reactions (0.28 eV off, or about 100% of their mean size). On those molecules ωB97M-V (7%) and CCSD(T) (5%) met our marks. The highest step of one atom's removal didn't predict the measured activation energies of eight whole etches of Si and SiO₂, and missed our mark. Three of those, all by halogens or their atoms, had a stage for which no path to a stable product was found, and the other five were off by 0.8 eV on average (about 80%). These checks, and any counts of repeated searches, are from calculations in our DFT code, another code. The quickest 26 of 28 steps that were searched afresh in both codes had the same sort of outcome, though in one a search found only a part of the path. Their r²SCAN+rVV10 barriers and other energies differed by a mean 0.018 eV (under 2%), and by at most 0.05 eV but for two reaction energies (0.13 and 0.28 eV), whose searches probably found different products. The other 2 weren't compared. RPBE has no dispersion term, so can put a state that dispersion binds, as it does a large adsorbed molecule, far too high. The methods' agreement is therefore also counted without it."}, {"for": ["HF", "H₂O"], "about": "Plane-wave PAW DFT on slabs in VASP 6.6.1, with no zero-point terms. A learned potential proposed the structures, r²SCAN+rVV10 converged them, and any other method is a single point on those. Where 17 saddles from the same search were set against experiments, mostly for small molecules on silicon and metals, r²SCAN+rVV10's energy from the gas was off by 0.38 eV on average (70% of their mean size), and too low in 16. Against seven measured activation energies of eliminations from silanes, halodisilanes and germanes in the gas, r²SCAN+rVV10 with zero-point terms was off by 0.18 eV on average (8%), and missed our mark on the changes between like reactions (0.28 eV off, or about 100% of their mean size). On those molecules ωB97M-V (7%) and CCSD(T) (5%) met our marks. The highest step of one atom's removal didn't predict the measured activation energies of eight whole etches of Si and SiO₂, and missed our mark. Three of those, all by halogens or their atoms, had a stage for which no path to a stable product was found, and the other five were off by 0.8 eV on average (about 80%). These checks, and any counts of repeated searches, are from calculations in our DFT code, another code. The quickest 26 of 28 steps that were searched afresh in both codes had the same sort of outcome, though in one a search found only a part of the path. Their r²SCAN+rVV10 barriers and other energies differed by a mean 0.018 eV (under 2%), and by at most 0.05 eV but for two reaction energies (0.13 and 0.28 eV), whose searches probably found different products. The other 2 weren't compared. RPBE has no dispersion term, so can put a state that dispersion binds, as it does a large adsorbed molecule, far too high. The methods' agreement is therefore also counted without it. A value “on a cluster” is a hybrid's on the slab, corrected to the named method on a cluster that is cut from it, and so isn't independent of that hybrid's."}], "members": [{"member": "HCl", "note": "Its own record lists a doubt. Its path starts with one bond already parted, for which no saddle was located. In its adsorbed state a proton is shared or has passed to a base.", "r²SCAN+rVV10": -0.78, "HSE06-D3(BJ)": -0.77, "rev-vdW-DF2": -0.7, "RPBE": -0.35}, {"member": "HF", "note": "Its own record lists a doubt. Its path starts with one bond already parted, for which no saddle was located.", "r²SCAN+rVV10": -0.71, "CCSD(T) on a cluster": -0.63, "HSE06-D3(BJ)": -0.65, "rev-vdW-DF2": -0.65, "RPBE": -0.43, "ωB97M-V on a cluster": -0.66}, {"member": "H₂O", "note": "Its own record lists a doubt.", "r²SCAN+rVV10": -0.55, "CCSD(T) on a cluster": -0.46, "HSE06-D3(BJ)": -0.48, "rev-vdW-DF2": -0.48, "RPBE": -0.11, "ωB97M-V on a cluster": -0.48}], "agreement": {"margin": 0.03, "all methods but RPBE and CCSD(T) on a cluster and ωB97M-V on a cluster": {"on_each_member's_sign": {"agree": 3, "disagree": 0}, "on_each_pair's_order": {"agree": 3, "disagree": 0}}, "all methods": {"on_each_member's_sign": {"agree": 3, "disagree": 0}, "on_each_pair's_order": {"agree": 2, "disagree": 1}}, "HSE06-D3(BJ) against r²SCAN+rVV10": {"on_each_member's_sign": {"agree": 3, "disagree": 0}, "on_each_pair's_order": {"agree": 3, "disagree": 0}, "mean_difference": 0.0467, "mean_absolute_difference_as_percent_of_the_mean_size": 6.9, "mean_absolute_difference_in_changes_between_members_as_percent_of_their_mean_size": 26.1}, "rev-vdW-DF2 against r²SCAN+rVV10": {"on_each_member's_sign": {"agree": 3, "disagree": 0}, "on_each_pair's_order": {"agree": 3, "disagree": 0}, "mean_difference": 0.07, "mean_absolute_difference_as_percent_of_the_mean_size": 10.3, "mean_absolute_difference_in_changes_between_members_as_percent_of_their_mean_size": 8.7}, "RPBE against r²SCAN+rVV10": {"on_each_member's_sign": {"agree": 3, "disagree": 0}, "on_each_pair's_order": {"agree": 2, "disagree": 1}, "mean_difference": 0.383, "mean_absolute_difference_as_percent_of_the_mean_size": 56.4, "mean_absolute_difference_in_changes_between_members_as_percent_of_their_mean_size": 69.6}, "CCSD(T) on a cluster against r²SCAN+rVV10": {"on_each_member's_sign": {"agree": 2, "disagree": 0}, "on_each_pair's_order": {"agree": 1, "disagree": 0}, "mean_difference": 0.085, "mean_absolute_difference_as_percent_of_the_mean_size": 13.5, "mean_absolute_difference_in_changes_between_members_as_percent_of_their_mean_size": 6.3}, "ωB97M-V on a cluster against r²SCAN+rVV10": {"on_each_member's_sign": {"agree": 2, "disagree": 0}, "on_each_pair's_order": {"agree": 1, "disagree": 0}, "mean_difference": 0.06, "mean_absolute_difference_as_percent_of_the_mean_size": 9.5, "mean_absolute_difference_in_changes_between_members_as_percent_of_their_mean_size": 12.5}}}, {"quantity": "the reaction energy, in eV"}]}